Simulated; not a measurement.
{"formula": "MgWO4", "space_group": "Pbcn", "property": "lattice thermal conductivity", "of": {"temperature_K": 600}, "method": {"name": "the phonons' Boltzmann equation with three-phonon, four-phonon and isotope scattering, and wave-like tunnelling between branches, on forces from r²SCAN", "program": "The DFT code, phono3py 4.13 and FourPhonon 1.3, with our own scripts for the force constants", "known_error": "In our test of r²SCAN near 300 K on 7 crystals with such strongly damped phonons, it was typically a factor of 1.4 from the measured value, and mostly too low."}, "notes": ["The crystal is taken as perfectly ordered, and any mixing of its elements on one kind of site, as in a solid solution, would usually lower the conductivity, and greatly if their masses differ widely.", "The conductivity is a mean over directions, for the perfect lattice as it is at 0 K, whether or not that survives to this temperature.", "The force constants were fitted to the forces in 58 randomly displaced supercells, with Born charges found by perturbation theory with r²SCAN.", "The strongest bonds set the cubic forces' share, which says little of a loosely held atom.", "The carriers' medians are weighted by the heat that each mode carries, and that of the free path needn't be the product of the other two. These medians follow whichever modes still carry the heat, so more scattering can raise them.", "Branches are counted from the lowest at each wavevector.", "The phonons' mesh has 315 wavevectors, and a listed mode's share of the heat is that of all its equivalent wavevectors together. The modes nearest Γ also stand for the longer waves that the mesh misses, so their shares, and those of the lowest frequencies, depend on the mesh.", "Tunnelling between branches is in the conductivity, and is left out of the shares of the heat and of the medians.", "An element's sites are numbered in the order in which the structure lists them.", "Wavevectors q are in the reciprocal axes of the conventional cell.", "The values leave out spin–orbit coupling.", "The remaining notes are on the crystal's structure and ground state.", "In a wide-gap oxide of Ti, V, Nb, Ta, Mo or W, the gap in r²SCAN is typically 0 to 15% below the measured edge of absorption, by our tests."], "caution": "Some of these results are doubtful; see the notes after them.", "values": {"conductivity_W_per_m_K": 3.0, "conductivity_by_axis_W_per_m_K": {"a": 3.0, "b": 2.9, "c": 3.0}, "isotopically_pure_conductivity_W_per_m_K": 3.0, "conductivity_in_100_nm_grains_W_per_m_K": 2.5, "conductivity_by_axis_within_one_100_nm_grain_W_per_m_K": {"a": 2.6, "b": 2.5, "c": 2.5}, "frequency_below_which_heat_is_carried_in_100_nm_grains_cm-1": {"50%": 81, "90%": 328}, "percent_of_heat_by_the_lowest_three_branches_in_100_nm_grains": 56, "lattice_thermal_diffusivity_mm2_per_s": 0.88, "isochoric_heat_capacity_MJ_per_m3_K": 3.37, "heat_carriers": {"median_free_path_nm": 10, "median_speed_km_per_s": 2.9, "median_lifetime_ps": 3.2, "percent_of_heat_capacity_that_carries_half_the_heat": 1.0}, "frequency_below_which_heat_is_carried_cm-1": {"50%": 71, "90%": 282}, "percent_of_heat_by_frequency_cm-1": {"0 to 50": 33, "50 to 100": 38, "100 to 150": 12, "150 to 200": 3, "200 to 250": 3, "250 to 300": 3, "300 to 350": 1, "350 to 400": 2, "400 to 450": 1, "450 to 500": 1, "over 500": 5}, "percent_of_heat_by_branch": {"1": 24, "2": 21, "3": 17, "4": 6, "5": 6, "6": 2, "7 to 72": 23}, "modes_that_carry_the_most_heat": [{"branch": 3, "at": "q = (0, 0, 1/5)", "equivalent_wavevectors": 2, "frequency_cm-1": 41, "speed_km_per_s": 5.8, "lifetime_ps": 19, "percent_of_heat": 4.0}, {"branch": 1, "at": "q = (1/9, 1/7, 0)", "equivalent_wavevectors": 4, "frequency_cm-1": 34, "speed_km_per_s": 2.9, "lifetime_ps": 32, "percent_of_heat": 3.6}, {"branch": 2, "at": "q = (1/9, 0, 1/5)", "equivalent_wavevectors": 4, "frequency_cm-1": 32, "speed_km_per_s": 3.0, "lifetime_ps": 27, "percent_of_heat": 3.2}, {"branch": 1, "at": "q = (1/9, 1/7, 1/5)", "equivalent_wavevectors": 8, "frequency_cm-1": 40, "speed_km_per_s": 3.0, "lifetime_ps": 14, "percent_of_heat": 2.9}, {"branch": 3, "at": "q = (1/9, 0, 0)", "equivalent_wavevectors": 2, "frequency_cm-1": 42, "speed_km_per_s": 5.1, "lifetime_ps": 11, "percent_of_heat": 2.3}, {"branch": 3, "at": "q = (0, 1/7, 0)", "equivalent_wavevectors": 2, "frequency_cm-1": 45, "speed_km_per_s": 5.3, "lifetime_ps": 8.3, "percent_of_heat": 2.0}, {"branch": 2, "at": "q = (1/9, 1/7, 1/5)", "equivalent_wavevectors": 8, "frequency_cm-1": 43, "speed_km_per_s": 3.3, "lifetime_ps": 6.2, "percent_of_heat": 1.6}, {"branch": 3, "at": "q = (0, 1/7, 1/5)", "equivalent_wavevectors": 4, "frequency_cm-1": 60, "speed_km_per_s": 5.2, "lifetime_ps": 4.5, "percent_of_heat": 1.6}], "heat_capacity_weighted_anharmonic_linewidth_percent_of_frequency": 4.2, "cubic_forces_at_classical_thermal_displacements_percent_of_harmonic": 20, "four_phonon_percent_of_heat_carrying_phonons_scattering": 8, "tunnelling_percent_of_conductivity": 20}, "structure": {"cell": {"a": 4.691, "b": 5.733, "c": 9.952}, "sites": [["Mg", "4a", 0, 0, 0], ["W", "4c", 0, 0.3546, 0.25], ["O", "8d", 0.1941, 0.2765, 0.0953], ["O", "8d", 0.2425, 0.0484, 0.3258]], "relaxed_in": "r²SCAN", "starting_structure": "a calculated one from the Alexandria database"}, "ground_state": {"method": "r²SCAN", "program": "dft", "energy_above_hull_meV_per_atom": 49, "magnetic_order": "none"}, "notes_on_the_results": {"notes": ["The conductivity would be 7% higher without four-phonon scattering, and unchanged in the relaxation-time approximation.", "Our own correction for the longest sound waves, which phono3py's mesh samples poorly, gives 10% of the conductivity.", "The grains' walls are taken to scatter every phonon. The conductivity in grains includes 0.60 W/(m K) of tunnelling, which was calculated again with the walls' scattering added to the modes' widths. The values by axis within one grain include tunnelling.", "Tunnelling isn't calculated again for the mean values without four-phonon scattering and with one isotope of each element, but is held at 0.60 W/(m K).", "By the fitted force constants, the lowest optical mode at Γ is 78 cm⁻¹, moving the atoms mostly along b, with 83% of its kinetic energy on W and 17% on O (11% on O2); and the lowest mode of the waves that double the cell, at q = (0, 0, 1/2), is 52 cm⁻¹, moving the atoms mostly along b, with 73% of its kinetic energy on W and 21% on O (11% on O2). A mode can be low because its atoms are heavy, so these shares needn't show which atom is held most loosely.", "At 600 K its phonons are strongly damped. Heat then also shifts their frequencies, which is left out, and can change the value by a third or more.", "A separate calculation of its harmonic spectrum, by frozen waves, found no imaginary mode at its own wavevectors.", "The remaining notes are on the crystal's structure and ground state.", "The crystal lies 49 meV per atom above another structure of this formula, a measured one (COD 9013903) in space group P2/c."]}, "run_times": {"this_property": ["Drawing of randomly displaced supercells: 3 s on 4 vCPUs (AMD EPYC).", "r²SCAN single point, 62 runs: from 9 s (120 atoms, 2 k-points) to 25 s (96 atoms, 2×2×2 k-mesh) on 16 vCPUs, summing to 16 min.", "r²SCAN DFPT permittivity and Born charges with their ground state (24 atoms, 36 k-points, further k-points of its own for the field's response): 17 s on 16 vCPUs (AMD EPYC).", "phono3py and FourPhonon, phonon Boltzmann transport with three-phonon scattering and randomly sampled four-phonon processes, after a fit of force constants to given forces (24 atoms, 315 three-phonon q-points): 3.9 min on 16 vCPUs (Intel Xeon).", "Together these used 5.3 vCPU-hours."]}}